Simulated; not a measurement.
{"property": "formation energy and charge levels of a defect in a 2D semiconductor or insulator", "host": "monolayer HfSe₂ (1T)", "formula": "HfSe2", "defect": "H on a site of Se", "symbol": "H_Se", "series": ["Atoms on a site of Se, in monolayer HfSe₂, with what is put in changing", "Monolayers with H on the site of an anion, with the host changing"], "method": "Plane-wave PAW DFT in our DFT code, on a free-standing monolayer that repeats only in its plane, with no symmetry and no vibrations. r²SCAN+rVV10 made 48 rough relaxations in a cell of 36 sites at one k-point, from different sites, remade bonds, random moves and net spins, and from the lowest neutral shapes among 120 relaxations in the learned potential PET-MAD and in another. r²SCAN+rVV10 relaxed the lowest few at each charge in the main cell of 108 sites at Γ, and HSE06, which has no dispersion here, relaxed the lowest few of those, and each charge's shape at the next. r²SCAN+rVV10 also tried HSE06's lowest. rev-vdW-DF2 relaxed only r²SCAN+rVV10's lowest, or failing that HSE06's. Each of these three functionals has its own lattice, which is held. Forces were brought under 0.025 eV/Å. The charges from −2 to +2 were tried. The screened hybrid is a single point on HSE06's structure. It is r²SCAN with a share of exact exchange that follows the sheet's calculated screening, from 8% at short range to 100% at long range. Spin–orbit coupling is only in the values that name it, which are single points with any moment along the normal. Each listed charge's lowest state in the main cell was tested by our DFT code's search for lower electronic states. A charged cell is corrected to a lone defect by our own form of the dielectric-slab correction (after Komsa and others, Phys. Rev. X 4, 031044), with r²SCAN+rVV10's static polarisabilities and the far atoms' potentials.", "lab_check_and_known_error": "This kind missed its lab check for levels, sites and ionisation energies, and passed it for the type of doping. The levels were measured by tunnelling in Mo and W dichalcogenides on substrates, while these sheets are free, and are themselves uncertain by 0.1 to 0.35 eV. With spin–orbit shifts added, HSE06's one-electron levels missed 21 measured depths by 0.30 eV on average (14% of the gap, against a mark of 10%), mostly by being shallower, and ordered 87% of clearly different pairs rightly. Its charge transition levels missed 12 by 0.29 eV (15%), the screened hybrid's by 0.27 (14%), and both ordered only 55% rightly. HSE06 had the measured type of doping in 24 of 26 cases, and the site, shape or spin in 10 of 14, some of them measured on thicker crystals, and two hosts' ionisation energies missed by 3% on average. Before doubtful measurements were set aside those were 25 of 29, 10 of 15 and, for three hosts, 6%. No formation energy was checked against a measurement. In r²SCAN+rVV10, and mostly in Mo and W dichalcogenides, a cell about twice as large moved formation energies and levels by 0.02 eV on average (under 1% of the mean energy or gap), though a shallow carrier's can move by 0.2. In that functional VASP repeated 49 formation energies to 0.02 eV on average (0.7% of their mean size), and 99 levels to under 0.01 eV (0.3% of the gap). In 59 cases from across this kind, a search with three times the starts found an HSE06 state that was over 0.1 eV lower (4% of a typical gap) at 10 of 195 charges, by up to 0.85 eV, though at none in a Mo or W dichalcogenide.", "definitions": "A defect counts as named while its guests stay near their sites and no other atom leaves its own by most of a bond. Other defects of the same atoms, such as swaps, weren't searched in full. Charge transition levels are thermodynamic, between the lowest shapes and spins found at each charge, and include the weakly screened energy of charging a sheet in vacuum. Of the band gaps, only the screened hybrid's and G₀W₀'s have that energy too, so a level just beyond another method's edge (a negative depth) can be inside a free sheet's gap. The screened hybrid's depths can be a few tenths of an eV too large, as its gap is mostly wider than G₀W₀'s and lacks spin–orbit coupling. A substrate or a dielectric would narrow the gap, and make donors and acceptors shallower. A carrier spreads over the cell if its mean weight on the outer half of the atoms is over 60% of that on all. A charge that is only such a carrier isn't counted, and a method that doesn't hold a charge has no value for its levels. A defect that is positive at mid-gap acts as a donor, and one that is negative as an acceptor, while a neutral one may still be a deep trap. There two charges are given where a level lies within 0.1 eV, and a neutral defect's spread carrier counts as given up. The screening length is 2π times the in-plane polarisability. One-electron levels are Kohn–Sham eigenvalues above that method's valence band, aligned by the far atoms with no charge correction. They're among the ten bands on either side of the last filled one, less those that spread over the cell. Without spin or spin–orbit coupling each holds two electrons. HSE06's solid reservoirs have r²SCAN+rVV10's cells, which are scaled to its own minimum unless they hold layers, chains or molecules. In a limit that is rich in one of the host's elements, the monolayer sets the other's, and no further compound is considered. A method in which the monolayer is unstable against its elements has no such limits. Heights count from the bent sheet, and nearest atoms are in Å from the defect's middle, with z along the normal. Moments are Hirshfeld's. A small v is a vacancy.", "notes": ["At the charge +2, r²SCAN+rVV10 didn't hold a further hole at the defect.", "At the charge -1, r²SCAN+rVV10 didn't hold a further electron at the defect.", "At the charge -2, r²SCAN+rVV10 didn't hold a further electron at the defect."], "host_values": {"lattice_constants_Å": {"HSE06": [3.771], "r²SCAN+rVV10": [3.755], "rev-vdW-DF2": [3.75]}, "bonds_in_HSE06_Å": {"Hf–Se": [2.68]}, "band_gap_eV": {"HSE06": 1.36, "screened hybrid": 2.06, "r²SCAN+rVV10": 0.95, "rev-vdW-DF2": 0.57, "r²SCAN+rVV10 with spin–orbit coupling": 0.78, "G₀W₀ from r²SCAN, on HSE06's structure": 2.03}, "valence_band_from_the_vacuum_eV": {"HSE06": -6.14, "screened hybrid": -6.49, "r²SCAN+rVV10": -5.9, "rev-vdW-DF2": -5.69, "r²SCAN+rVV10 with spin–orbit coupling": -5.71}, "static_screening_length_in_r²SCAN+rVV10_Å": 133.8, "formation_energy_eV_per_formula_unit": {"HSE06": -4.65, "r²SCAN+rVV10": -4.4, "rev-vdW-DF2": -3.82}}, "formation_energy_when_neutral_eV": {"caution": "Some of these results are doubtful; see the notes after them.", "from H₂ gas and solid Se (P3_121)": {"HSE06": 2.59, "r²SCAN+rVV10": 2.46, "rev-vdW-DF2": 2.02}, "on the two limits": "They are lower bounds, since a guest's own compounds with the host's elements may form first, which can raise them by several eV.", "Hf-rich, with H from H₂ gas": {"HSE06": 0.26, "r²SCAN+rVV10": 0.26, "rev-vdW-DF2": 0.11}, "Se-rich, with H from H₂ gas": {"HSE06": 2.59, "r²SCAN+rVV10": 2.46, "rev-vdW-DF2": 2.02}, "notes_on_the_results": {"caution": ["A carrier spreads over the cell, so this value depends on the cell's size. In r²SCAN+rVV10 it moves by +0.17 eV from Γ to the zone's boundary."]}}, "charge_with_the_Fermi_level_at_mid_gap": {"HSE06": "+1", "screened hybrid": "+1", "r²SCAN+rVV10": "+1", "rev-vdW-DF2": "+1"}, "charges_stable_within_the_gap": {"HSE06": [1, 0], "screened hybrid": [1, 0]}, "charge_transition_levels": [{"transition": "(+1/0)", "caution": "Some of these results are doubtful; see the notes after them.", "from_the_vacuum_eV": {"HSE06": -5.0, "screened hybrid": -5.0, "r²SCAN+rVV10": -5.14, "rev-vdW-DF2": -5.31, "r²SCAN+rVV10 with spin–orbit coupling": -5.12}, "above_the_valence_band_eV": {"HSE06": 1.14, "screened hybrid": 1.49, "r²SCAN+rVV10": 0.76, "rev-vdW-DF2": 0.39, "r²SCAN+rVV10 with spin–orbit coupling": 0.59}, "below_the_conduction_band_eV": {"HSE06": 0.22, "screened hybrid": 0.57, "r²SCAN+rVV10": 0.19, "rev-vdW-DF2": 0.18, "r²SCAN+rVV10 with spin–orbit coupling": 0.19}, "notes_on_the_results": {"caution": ["A carrier spreads over the cell, so this is a shallow, band-like level whose depth is mostly set by the cell's size, above all in the screened hybrid. In r²SCAN+rVV10 it moves by +0.07 eV from Γ to the zone's boundary."]}}], "agreement_of_the_methods": "HSE06, r²SCAN+rVV10 and rev-vdW-DF2 agree on the sign of the formation energy from the elements, and span 0.57 eV, or 22% of the largest. HSE06, screened hybrid, r²SCAN+rVV10 and rev-vdW-DF2 agree on its charge at mid-gap. From the vacuum, the 4 functionals' (+1/0) levels span 0.31 eV, or 23% of HSE06's gap.", "states": [{"charge": 1, "method": "HSE06", "net_spin_μB": 0, "structure": "One H lies 1.03 Å inwards from a site of Se, with 3 Hf at 2.30 and 2.32 (×2) Å. The sheet bends by 0.2 Å across the cell.", "Bader_charges_e": ["H -0.66"], "one_electron_levels_in_the_gap_eV": {"HSE06": [], "r²SCAN+rVV10 with spin–orbit coupling": []}, "charge_correction_eV": 0.43, "nearest_atoms": ["H 0.00 0.00 0.36", "Hf 0.00 -2.20 -0.32", "Hf 1.92 1.11 -0.33", "Hf -1.92 1.11 -0.33", "Se 1.92 -1.10 -1.80", "Se -1.92 -1.10 -1.80", "Se 0.00 2.23 -1.79", "Se 1.83 3.14 1.40", "Se -1.83 3.14 1.39", "Se 1.80 -3.14 1.40", "Se 3.62 0.02 1.40", "Se -1.80 -3.14 1.40", "Se -3.63 0.02 1.39"]}, {"charge": 0, "method": "HSE06", "net_spin_μB": 1, "structure": "One H lies 1.03 Å inwards from a site of Se, with 3 Hf at 2.31 Å. The sheet bends by 0.2 Å across the cell.", "Bader_charges_e": ["H -0.67"], "electrons_spread_over_the_cell": 1, "one_electron_levels_in_the_gap_eV": {"HSE06": [], "r²SCAN+rVV10 with spin–orbit coupling": []}, "nearest_atoms": ["H 0.00 0.00 0.36", "Hf 0.00 -2.19 -0.31", "Hf -1.91 1.11 -0.31", "Hf 1.91 1.11 -0.31", "Se 1.93 -1.10 -1.79", "Se -1.93 -1.10 -1.79", "Se 0.00 2.23 -1.78", "Se 1.80 -3.14 1.40", "Se -1.80 -3.14 1.40", "Se -1.83 3.14 1.40", "Se 1.83 3.14 1.40", "Se 3.63 0.02 1.40", "Se -3.63 0.02 1.40"]}], "run_times": ["r²SCAN+rVV10 single point in our DFT code (36 atoms): 17 s on 4 vCPUs (AMD EPYC).", "r²SCAN+rVV10 rough relaxations of the search, up to eight in turn, in our DFT code, 12 runs (36 atoms): 40 to 1,436 s each on 4 vCPUs (AMD EPYC, Intel Xeon).", "relaxations with a learned potential, and not DFT (36 atoms): 11 s on one shared H100.", "relaxations with the learned potential PET-MAD, and not DFT (36 atoms): 52 s on 16 vCPUs (Intel Xeon).", "r²SCAN+rVV10 single point in our DFT code, 4 runs (108 atoms): 90 to 295 s each on 16 vCPUs (AMD EPYC, Intel Xeon).", "r²SCAN+rVV10 relaxation in our DFT code, in which at least one calculation stopped for want of memory, 2 runs (108 atoms): 252 to 259 s each on 16 vCPUs (AMD EPYC).", "r²SCAN+rVV10 relaxation in our DFT code, 2 runs (108 atoms): 16 to 22 s each on one H100.", "r²SCAN+rVV10 relaxation in our DFT code, 3 runs (108 atoms): 223 to 351 s each on 16 vCPUs (AMD EPYC, AMD EPYC 9755, Intel Xeon 6975P-C).", "HSE06 single point in our DFT code (108 atoms): 19 s on one H100.", "HSE06 relaxation in our DFT code, 2 runs (108 atoms): 23 to 31 s each on one H100.", "HSE06 search for a lower electronic state in our DFT code, 2 runs (108 atoms): 74 to 103 s each on one H100.", "r²SCAN+rVV10 search for a lower electronic state in our DFT code, 2 runs (108 atoms): 395 to 425 s each on 16 vCPUs (AMD EPYC).", "screened hybrid single point in our DFT code (108 atoms): 45 s on one H200.", "screened hybrid single point with a search for a lower electronic state in our DFT code, 2 runs (108 atoms): 82 to 231 s each on one H100.", "rev-vdW-DF2 single point in our DFT code (108 atoms): 130 s on 16 vCPUs (AMD EPYC).", "rev-vdW-DF2 relaxation with a search for a lower electronic state in our DFT code, 2 runs (108 atoms): 141 to 896 s each on 16 vCPUs (AMD EPYC, Intel Xeon).", "r²SCAN+rVV10 spin–orbit single point in our DFT code (108 atoms): 25 s on one H200.", "r²SCAN+rVV10 spin–orbit single point with a search for a lower electronic state in our DFT code, 2 runs (108 atoms): 33 to 72 s each on one H100."]}